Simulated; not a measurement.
{"formula": "Y4NCl6", "space_group": "Pbam", "property": "electric field gradients and quadrupole couplings", "method": {"name": "r²SCAN+rVV10", "program": "dft", "known_error": "In our tests on 74 crystals, none a known magnet or with a U, 83 quadrupole couplings lay typically 10% from the measured ones, but small ones can be far off, and in four salts with nearly degenerate d orbitals Fe's Mössbauer splittings were mostly 1.6 to 3 times too large."}, "notes": ["The gradients are for atoms at rest. Vzz is the tensor's principal value of largest size. A coupling is the size of eQVzz/h, for the isotope's tabulated quadrupole moment Q (Stone, IAEA, INDC(NDS)-0833, 2021). A site's number counts its element's sites in the structure's order.", "The gradients are those of the magnetic state, whose order, uneven filling of the orbitals or slight distortion can give a site a gradient or an asymmetry that the structure's symmetry forbids. Where it makes a site's atoms differ, the largest is given. An NQR line leaves out the hyperfine field of that order, which would split it.", "The remaining notes are on the crystal's structure and ground state.", "Without a U, r²SCAN+rVV10 can turn an insulating oxide or halide with moments into a metal.", "r²SCAN+rVV10 can give a metal moments that are too large, or that the real one lacks, and can choose the wrong order."], "caution": "Some of these results are doubtful; see the notes after them.", "values": {"sites": {"Y1": {"Vzz_1e21_V_per_m2": -3.44, "asymmetry": 0.57}, "Y2": {"Vzz_1e21_V_per_m2": 3.19, "asymmetry": 0.33}, "N": {"Vzz_1e21_V_per_m2": -0.51, "asymmetry": 0.08, "isotope": "14N", "quadrupole_coupling_size_MHz": 0.252, "highest_NQR_line_MHz": 0.194}, "Cl1": {"Vzz_1e21_V_per_m2": 6.04, "asymmetry": 0.94, "Vzz_axis": "towards a neighbouring Y", "isotope": "35Cl", "quadrupole_coupling_size_MHz": 11.9, "highest_NQR_line_MHz": 6.79}, "Cl2": {"Vzz_1e21_V_per_m2": -1.41, "asymmetry": 0.9, "Vzz_axis": "along a", "isotope": "35Cl", "quadrupole_coupling_size_MHz": 2.79, "highest_NQR_line_MHz": 1.57}, "Cl3": {"Vzz_1e21_V_per_m2": -1.4, "asymmetry": 0.92, "Vzz_axis": "at 63° to its shortest bond (to Y)", "isotope": "35Cl", "quadrupole_coupling_size_MHz": 2.77, "highest_NQR_line_MHz": 1.57}}}, "structure": {"cell": {"a": 12.113, "b": 12.676, "c": 3.688}, "sites": [["Y", "4g", 0.1231, 0.1477, 0], ["Y", "4h", 0.1038, 0.921, 0.5], ["N", "2a", 0, 0, 0], ["Cl", "4g", 0.2375, 0.8227, 0], ["Cl", "4h", 0.0118, 0.2627, 0.5], ["Cl", "4h", 0.2347, 0.57, 0.5]], "relaxed_in": "r²SCAN+rVV10", "starting_structure": "a guess, made by putting other elements into another crystal's structure, and relaxing or resizing it with learned potentials"}, "ground_state": {"method": "r²SCAN+rVV10", "program": "dft", "energy_above_hull_meV_per_atom": 42, "magnetic_order": "ferromagnetic", "kind_of_order_is_decided_in_this_method": false}, "notes_on_the_results": {"notes": ["By Löwdin's projections, Cl1's p orbital along the axis of Vzz holds 1.76 electrons, and the two across it 1.86 each on average; Cl2's p orbital along the axis of Vzz holds 1.80 electrons, and the two across it 1.79 each on average; Cl3's p orbital along the axis of Vzz holds 1.81 electrons, and the two across it 1.79 each on average. These counts move charge from anions to cations, so they compare only between sites with like neighbours, and to about 0.03 electron. In our tests an imbalance of under 0.2 electron followed the gradient poorly.", "At Y1, Y2 and N, a coarser mesh of k-points may change the gradient by up to a quarter, or by 0.04 × 10²¹ V/m² where it is small.", "Where the asymmetry is near 1, Vzz's sign and axis say little.", "The remaining notes are on the crystal's structure and ground state.", "The magnetic order is undecided, since the lowest states are too close to rank with confidence."]}, "run_times": {"this_property": ["r²SCAN+rVV10 single point with electric field gradients, 2 runs (22 atoms, spin-polarised): 1.7 min (162 k-points) and 2.6 min (336 k-points) on 16 vCPUs (Intel Xeon).", "r²SCAN+rVV10 single point (22 atoms, 162 k-points, spin-polarised): 1.8 min on 16 vCPUs (Intel Xeon).", "Together these used 97 vCPU-minutes."]}}